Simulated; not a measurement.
{"formula": "Ho7FeI12", "space_group": "R-3", "property": "Bader charges", "method": {"name": "r²SCAN+rVV10, with Bader's analysis of the density", "program": "our DFT code", "known_error": "In our tests on ten compounds of lanthanides with 4f in the core, our DFT code's charge on the lanthanide was 0.03 to 0.08 e higher than VASP's, and no other element's differed by more."}, "notes": ["Sites are numbered by element in the order of the structure's list, and are given only where an element's atoms differ by 0.05 e or more.", "A range is over the atoms of one site, which the magnetic order or its distortion makes unlike.", "A Bader charge is not an oxidation state: in a salt it's usually smaller, and in an alloy it also counts how the atoms share the space.", "Our own script averages the atoms' charges, and gives any maximum of the density on a bond between two like atoms of a non-metal or metalloid to those atoms.", "The values leave out spin–orbit coupling.", "The remaining notes are on the crystal's structure and ground state.", "Ho is calculated as trivalent, with its 4f electrons held in the core, so their moment and levels are left out. Its PAW file is pslibrary's, regenerated with an added f projector that was set by agreement with VASP.", "The ground state leaves out spin–orbit coupling, which may narrow or close its gap.", "Without a U, the gap in r²SCAN+rVV10 of a compound with moments on an open d shell can be several times too narrow.", "r²SCAN+rVV10 can choose the wrong magnetic order, or give one to a crystal that really has none."], "caution": "The crystal's structure or ground state is in some doubt; see the notes after the results.", "structure": {"cell": {"a": 15.264, "c": 10.596}, "sites": [["Ho", "3a", 0, 0, 0], ["Ho", "18f", 0.0432, 0.1559, 0.3645], ["Fe", "3b", 0, 0, 0.5], ["I", "18f", 0.0168, 0.587, 0.1609], ["I", "18f", 0.0508, 0.1809, 0.8379]], "relaxed_in": "r²SCAN+rVV10", "starting_structure": "a measured one from the Crystallography Open Database"}, "values": {"mean_charges_e": {"Ho": 1.56, "Fe": -2.58, "I": -0.69}, "charges_of_unlike_sites_e": {"Ho1": 1.86, "Ho2": {"from": 1.45, "to": 1.54}}, "mean_basin_volumes_Å3": {"Ho": 18.2, "Fe": 29.3, "I": 46.1}}, "ground_state": {"method": "r²SCAN+rVV10", "program": "our DFT code", "energy_above_hull_meV_per_atom": 0, "magnetic_order_without_4f_moments": "ferrimagnetic", "kind_of_order_is_decided_in_this_method": false}, "notes_on_the_results": {"notes": ["The remaining notes are on the crystal's structure and ground state.", "The magnetic order is undecided, since an order that lay near or below parallel spins in rougher runs has no final run on this structure.", "A distortion to a lower symmetry strains the crystal by up to 0.4% and shifts atoms by up to 0.07 Å, which is averaged out in the structure that is given."]}, "run_times": {"this_property": ["Our DFT code, r²SCAN+rVV10 single point with Bader charges (40 atoms, 80 k-points, spin-polarised): 14 min on 32 vCPUs (AMD EPYC)."]}}